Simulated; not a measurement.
{"formula": "Ag2GaAlO4", "space_group": "P-3m1", "property": "point defect", "of": {"defect": "Al on Ga's site"}, "method": {"name": "DD-RSH-CAM supercell at one k-point, with the atoms held where r²SCAN left them after a search in PBEsol, and corrected for its size", "program": "VASP 6.6.1, with our DFT code for the band gap and the permittivities, and pydefect 0.10.1 for the correction", "known_error": "This sort of defect wasn't checked systematically, but donors' levels deeper than 0.1 eV were 0.4 eV from measured ones on average, and anion vacancies' 0.2 eV."}, "notes": ["Charges from +2 to −2 were calculated, in a supercell of 96 atoms whose images lie 10.2 Å apart. There, at one mean-value k-point, away from Γ, VASP relaxed 14 defect structures with PBEsol, and then, with r²SCAN, the best at each charge that the defect held. A relaxation stops, often at its first step in the second functional, once it is predicted to gain under 4 meV more in the first or 8 meV in the second, and that gain is counted. One that runs out of steps may have up to 50 meV left. The size correction (after Kumagai and Oba) uses a static permittivity of 8.2 to 11.4 by axis.", "An electron that might trap itself beside it wasn't sought. Only the nearest neighbours are listed, so longer bonds may be left out.", "In our tests on nine oxides of Zn, Cd or main-group metals, DD-RSH-CAM's gap was always wider than the measured one, by 0.7 eV on average. So this gap may be too wide, and levels may lie nearer one edge or both than is given.", "The remaining notes are on the crystal's structure and ground state.", "r²SCAN puts Cu's and Ag's filled d levels too high, so such a compound's gap is typically 0.8 to 1.5 eV too narrow, and can close."], "structure": {"cell": {"a": 2.931, "c": 12.349}, "sites": [["Ag", "2d", "1/3", "2/3", 0.253], ["Ga", "1a", 0, 0, 0], ["Al", "1b", 0, 0, 0.5], ["O", "2d", "1/3", "2/3", 0.0827], ["O", "2d", "1/3", "2/3", 0.4238]], "relaxed_in": "r²SCAN", "starting_structure": "a calculated one from the Open Quantum Materials Database"}, "values": {"host_band_gap_eV": 3.07, "stable_charges": [0], "transition_levels": []}, "ground_state": {"method": "r²SCAN", "program": "our DFT code", "energy_above_hull_meV_per_atom": 8, "magnetic_order": "none"}, "notes_on_the_results": {"notes": ["VASP then ran DD-RSH-CAM on one of the defect's structures and on the perfect cell, with the atoms held. Those are the states that were stable in r²SCAN or might become so, and the hybrid hasn't tested any other charge. The valence-band top is the perfect cell's highest level, moved by r²SCAN's step from its k-point to the true top, and the gap of 3.1 eV is DD-RSH-CAM's by our DFT code. DD-RSH-CAM's share of exact exchange falls from 100% at short range to 18% at long range, which is the inverse of the crystal's electronic permittivity, and is half way between at 0.3 Å.", "The defect is neutral at every Fermi level, with no level found in the gap. No positive state was found to be stable in the gap. No negative state was found to be stable in the gap.", "Counting from the valence-band top, the study from r²SCAN's energies, in HSE06's gap of 2.4 eV, has no level in the gap.", "At a charge of 0, it has 6 O at 1.91 Å, where Ga had 6 O at 1.98 Å."]}, "run_times": {"this_property": ["Our DFT code, r²SCAN DFPT permittivity and Born charges with their ground state (8 atoms, 225 k-points, further k-points of its own for the field's response): 8 s on 16 vCPUs (AMD EPYC).", "Our DFT code, RPA@r²SCAN dielectric matrix at one q-point with its ground state (8 atoms, 9 k-points, 825 empty bands, 150 eV screening cutoff): 5 s on 4 vCPUs (AMD EPYC).", "Our DFT code, DD-RSH-CAM single point (8 atoms, 225 k-points): 31 s on 16 vCPUs (AMD EPYC).", "Our DFT code, DD-RSH-CAM's screened stand-in single point with band energies (8 atoms, 225 k-points, bands at 3 k-points): 51 s on 16 vCPUs (AMD EPYC).", "Our DFT code, r²SCAN single point (8 atoms, 128 k-points): 5 s on 4 vCPUs (AMD EPYC).", "Our DFT code, HSE06 single point with band energies (8 atoms, 225 k-points, bands at 3 k-points): 62 s on 16 vCPUs (AMD EPYC).", "Our DFT code, r²SCAN single point with band energies (8 atoms, 225 k-points, bands at 4 k-points): 7 s on 4 vCPUs (AMD EPYC).", "Our DFT code, r²SCAN DFPT Γ-point phonons, permittivity and Born charges with their ground state (8 atoms, 225 k-points, further k-points of its own for the field's response): 18 s on 16 vCPUs (AMD EPYC).", "pydefect, finite-size charge corrections, 11 runs: 2 to 3 s each on 4 vCPUs, summing to 29 s.", "Its runs, timed or not, include those on the perfect crystal, and the semilocal search for the defect's structures."]}}